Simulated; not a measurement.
{"formula": "Rb2ZnP2Se6", "space_group": "P-1", "property": "Bader charges", "method": {"name": "r²SCAN+rVV10, with Bader's analysis of the density", "program": "our DFT code", "known_error": "In our tests on over 100 crystals, our DFT code's and VASP's mean charges of an element differed by 0.01 e in the median, and by about 0.3 e at most, in perchlorates, where our DFT code's match a calculation with all the electrons."}, "notes": ["Sites are numbered by element in the order of the structure's list, and are given only where an element's atoms differ by 0.05 e or more.", "A Bader charge is not an oxidation state: in a salt it's usually smaller, and in an alloy it also counts how the atoms share the space.", "Our own script averages the atoms' charges, and gives any maximum of the density on a bond between two like atoms of a non-metal or metalloid to those atoms.", "The remaining notes are on the crystal's structure and ground state.", "The gap in r²SCAN+rVV10 is typically 20 to 30% too narrow, by our tests."], "structure": {"cell": {"a": 7.59, "b": 7.443, "c": 12.711, "alpha": 105.68, "beta": 96.37, "gamma": 111.12}, "sites": [["Rb", "2i", 0.0888, 0.2364, 0.4076], ["Rb", "2i", 0.2035, 0.401, 0.1043], ["Zn", "2i", 0.4478, 0.0215, 0.7501], ["P", "2i", 0.3449, 0.8793, 0.9704], ["P", "2i", 0.4138, 0.829, 0.4592], ["Se", "2i", 0.1247, 0.7453, 0.3662], ["Se", "2i", 0.2074, 0.0103, 0.8663], ["Se", "2i", 0.2389, 0.8974, 0.1267], ["Se", "2i", 0.3244, 0.5832, 0.8806], ["Se", "2i", 0.4194, 0.7101, 0.6007], ["Se", "2i", 0.4062, 0.2553, 0.6539]], "relaxed_in": "r²SCAN+rVV10", "starting_structure": "a calculated one from the Materials Cloud three-dimensional crystals database, as copied in the data set Massive Atomic Diversity"}, "values": {"mean_charges_e": {"Rb": 0.83, "Zn": 0.79, "P": 0.42, "Se": -0.55}, "charges_of_unlike_sites_e": {"Se1": -0.56, "Se2": -0.59, "Se3": -0.54, "Se4": -0.52, "Se5": -0.53, "Se6": -0.54}, "mean_basin_volumes_Å3": {"Rb": 29.0, "Zn": 14.2, "P": 14.7, "Se": 35.3}}, "ground_state": {"method": "r²SCAN+rVV10", "program": "our DFT code", "energy_above_hull_meV_per_atom": 0, "magnetic_order": "none"}, "run_times": {"this_property": ["Our DFT code, r²SCAN+rVV10 single point with Bader charges (22 atoms, 75 k-points): 37 s on 16 vCPUs (AMD EPYC)."]}}